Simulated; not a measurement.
{"formula": "RuIr3O8", "space_group": "Immm", "property": "vacancy", "of": {"defect": "O vacancy", "site": ["O", "4j", 0.5, 0, 0.3081], "charge": 0}, "method": {"name": "r²SCAN supercell, relaxed in a fixed cell", "program": "dft", "known_error": "In 25 pure metals the vacancy's energy was 0.3 eV from the measured one on average and up to 1.1 eV off, and O's in twelve oxides 0.8 eV and up to 1.9; no alloy or metallic compound was checked, and of magnetic compounds only two oxides, whose O vacancies were 0.3 and 0.9 eV too high."}, "notes": ["It is in a ferromagnetic supercell of 96 atoms that repeats every 11.0 Å.", "In the compound the chemical potential of O is at most its element's, and wherever it is lower, the vacancy costs less by as much.", "An element's sites are numbered in the order in which the structure lists them.", "The values leave out spin–orbit coupling.", "The remaining notes are on the crystal's structure and ground state.", "Without a U, r²SCAN can turn an insulating oxide or halide with moments into a metal.", "The magnetic orders were compared without spin–orbit coupling, which is strong on Ru, and can change which is lowest.", "r²SCAN can give a metal moments that are too large, or that the real one lacks, and can choose the wrong order."], "values": {"formation_energy_with_its_atom_put_in_its_element_eV": 3.71, "the_same_with_no_atom_moved_eV": 4.09, "element_as": "O₂ molecules", "change_of_net_moment_muB": -0.7}, "structure": {"cell": {"a": 6.301, "b": 6.342, "c": 6.346}, "sites": [["Ru", "2a", 0, 0, 0], ["Ir", "2b", 0, 0.5, 0.5], ["Ir", "4f", 0.2509, 0.5, 0], ["O", "4i", 0, 0, 0.3077], ["O", "4j", 0.5, 0, 0.3081], ["O", "8n", 0.2493, 0.1918, 0]], "relaxed_in": "r²SCAN", "starting_structure": "an ordered model of a disordered alloy, made by putting other elements into a structure from the Materials Project or the Crystallography Open Database and relaxing it with the learned potential PET-OMat"}, "ground_state": {"method": "r²SCAN", "program": "dft", "energy_above_hull_meV_per_atom": 0, "magnetic_order": "ferromagnetic"}, "notes_on_the_results": {"notes": ["Of the sites that DFT relaxed, the cheapest is O2.", "Relaxing moves the nearest atoms: 3 Ir by 0.13 Å inwards on average.", "A learned potential (PET-OMat) gave DFT its first guesses, and found no other low minimum by pushing the atoms around this vacancy. Also relaxed: O1, 0.07 eV higher (its largest move is Ir's 0.11 Å); O3, 0.11 eV higher (its largest move is Ir's 0.20 Å)."]}, "run_times": {"this_property": ["The learned potential PET-OMat, relaxations of a supercell with a vacancy (95 atoms, 3 defect positions): 1.9 min on 16 vCPUs (AMD EPYC).", "r²SCAN relaxation in a fixed cell, 3 runs (3×3×3 k-mesh, spin-polarised): from 8 s (96 atoms, 4 steps) to 10 s (95 atoms, 6 steps) on one H100 GPU, summing to 28 s.", "r²SCAN relaxation in a fixed cell (95 atoms, 3×3×3 k-mesh, spin-polarised, 6 steps): 6.7 min on 16 vCPUs (Intel Xeon).", "r²SCAN single point, 4 runs (spin-polarised): from 22 s (12 atoms, 1,536 k-points) to 3.6 min (95 atoms, 3×3×3 k-mesh) on 16 vCPUs (AMD EPYC), summing to 9.5 min.", "r²SCAN single point (12 atoms, 6×6×6 k-mesh, spin-polarised): 34 s on 4 vCPUs (Intel Xeon).", "r²SCAN single point, 3 runs (95 atoms, 192 k-points, spin-polarised): 9.5 to 36 min each on 32 vCPUs, summing to 55 min.", "Together these used 34 vCPU-hours and 28 s of an H100.", "Its runs, timed or not, include those on the perfect crystal, but not any shared ones behind its element's energy."]}}